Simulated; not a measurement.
{"conductor": "Ru (hcp)", "grain_boundary": "asymmetric 22° boundary (10 -9 -1 7)/(5 -11 6 7)", "guest": "O", "series": ["One O atom in each repeat of the asymmetric 22° boundary (10 -9 -1 7)/(5 -11 6 7) of Ru (hcp)"], "method_of_the_energies": "Plane-wave PAW DFT in our DFT code, at 0 K, without vibrations or spin–orbit coupling. The periodic cell has 272 atoms, and two boundaries about 16 Å apart, which an inversion makes alike. r²SCAN relaxed its atoms (to 0.015 eV/Å, on a coarser mesh, and without the program's test for saddles) and its third vector. The energies are single points on a mesh of 18 k-points in the whole zone, in a single layer along the normal, with a Gaussian smearing of 0.15 eV extrapolated to none, and with the search for lower electronic states on. Those in PBEsol and RPBE are on r²SCAN's structures, scaled evenly to each method's own bulk volume. The plane waves fade out smoothly around 540 eV in r²SCAN, 510 eV in PBEsol and 510 eV in RPBE. The segregation energy is the cost of moving the guest to the boundary from the perfect crystal, so a negative one favours the boundary. In the perfect crystal the guest has the lowest of 3 forms that r²SCAN relaxed, in holes that a learned potential proposed or in an atom's place. That cell is fixed, and has 144 sites and 66 k-points. Any of the host's atoms that are gained or lost count at the bulk's energy. The clean boundary has the same cutoffs and k-points.", "method_of_the_resistance": "Landauer transmission at zero bias between two semi-infinite perfect crystals, from plane-wave PAW DFT in our DFT code, in r²SCAN, PBEsol and LAK (the meta-GGA of Lebeda, Aschebrock and Kümmel), all on one structure. The junction's potential comes from a slab of 400 atoms, with about 15 Å or more of each crystal, k-points that span 38 Å or more, a Gaussian smearing of 0.1 eV and no search for lower electronic states. Each crystal's potential comes from a bulk run of its own. The plane waves fade out smoothly around 540 eV in r²SCAN, 510 eV in PBEsol and 570 eV in LAK. The conductance per area, G, is averaged over the electrons' energies at 300 K, with the atoms at rest, and is summed over 50 inequivalent k-points in r²SCAN, on a fixed mesh of 12×8. With G₁ and G₂ the perfect crystals' ballistic conductances, the specific resistance is 1/G − (1/G₁ + 1/G₂)/2, a formula that takes the arriving electrons' directions to be randomised. 1 fΩ m² is 10⁻¹⁵ Ω m². The junction is one boundary of the periodic cell, cut midway to the next on each side, and not relaxed again. The program's second, refined self-consistent run was left out.", "structure_found_by": "The clean boundary is the lowest that r²SCAN relaxed after a search on learned potentials. The learned potential PET-MAD relaxed one O atom in each of 159 of the boundary's holes, which gave 136 unlike sites that lie within 4 Å of its plane and beside a disturbed atom. This series takes that potential's three lowest, and others spread evenly over its ranks. This one was number 11 from the lowest, and r²SCAN relaxed it, with no annealing. The guests repeat with the cell.", "tests": "For three lone O and C atoms at such boundaries in Ru and Cu, finer meshes at the boundary changed the segregation energy by at most 0.025 eV (2.5%). A finer sum over k-points, with 15 Å of each crystal in place of 11, changed the added resistance by at most 3% of itself. Thicker grains weren't tested with a guest. Without one, grains about 1.7 times as thick changed the resistance by 7% in MoSi2, by 4% in Cu and by under 2% in seven other conductors. On 15 ordered grain boundaries in 11 conductors, 25 Å of each crystal in the slab changed the resistance by at most 0.5%. As a second code, SIESTA with TBtrans repeated 21 of our smaller general boundaries and faults in PBEsol, on the same structures and by the same formula. Of those, 9 had guests, and all were drawn at random. Our DFT code's whole resistance differed from SIESTA's by a median 0.9%, and by at most 19%.", "lab_check": "We found no usable measurement of what a known amount of an impurity adds to a boundary's resistance. On elemental metals' clean boundaries this method missed its lab check, as in earlier studies, since real polycrystals resisted up to several times as much. These energies haven't been compared with measurements.", "geometry": {"chosen": "At random, from the boundaries with unlike planes on the two sides that fit a small periodic cell, are turned by over 15° and lie over 10° from a symmetric one. It stands for a general boundary, but isn't a draw from a real film's.", "lower grain": {"plane": "(10 -9 -1 7)", "along_x": "[-1 -4 5 -3]"}, "upper grain": {"plane": "(5 -11 6 7)", "along_x": "[-4 -1 5 -3]"}, "disorientation_deg": 22, "that_smallest_equivalent_rotation's_axis_from_the_boundary's_normal_deg": 68, "largest_strain_of_either_grain_in_the_plane_percent": 0.0, "r²SCAN_lattice_constants_A": [2.704, 2.704, 4.262]}, "doubts": ["Some of these results are doubtful; see the notes after them."], "guests_per_nm2": 0.84, "segregation_energy_eV": {"r²SCAN": -2.13, "PBEsol": -2.15, "RPBE": -2.0}, "resistance": {"r²SCAN": {"specific_resistance_fOhm_m2": 0.671, "conductance_per_fOhm_m2": 0.7689, "perfect_crystal's_ballistic_conductance_per_fOhm_m2": {"lower grain": 1.57, "upper grain": 1.61}, "percent_of_channels_reflected": {"lower grain": 51.0, "upper grain": 52.2}, "percent_that_must_reflect_for_want_of_a_channel_at_the_same_wavevector_of_this_cell": {"lower grain": 2.0, "upper grain": 4.0}, "change_in_the_resistance_on_every_other_k_point_percent": -0.3}, "PBEsol": {"specific_resistance_fOhm_m2": 0.675, "conductance_per_fOhm_m2": 0.765, "perfect_crystal's_ballistic_conductance_per_fOhm_m2": {"lower grain": 1.56, "upper grain": 1.6}, "percent_of_channels_reflected": {"lower grain": 51.0, "upper grain": 52.2}, "percent_that_must_reflect_for_want_of_a_channel_at_the_same_wavevector_of_this_cell": {"lower grain": 2.0, "upper grain": 5.0}, "change_in_the_resistance_on_every_other_k_point_percent": -0.3}, "LAK": {"specific_resistance_fOhm_m2": 0.676, "conductance_per_fOhm_m2": 0.7671, "perfect_crystal's_ballistic_conductance_per_fOhm_m2": {"lower grain": 1.57, "upper grain": 1.61}, "percent_of_channels_reflected": {"lower grain": 51.3, "upper grain": 52.4}, "percent_that_must_reflect_for_want_of_a_channel_at_the_same_wavevector_of_this_cell": {"lower grain": 2.0, "upper grain": 4.0}, "change_in_the_resistance_on_every_other_k_point_percent": 0.0}}, "its_range_across_methods_as_percent_of_their_mean": 0.6, "resistivity_that_one_such_boundary_across_a_line_every_10_nm_would_add_uOhm_cm": {"r²SCAN": 6.71, "PBEsol": 6.75, "LAK": 6.76}, "the_clean_boundary": {"r²SCAN_energy_J_m2": 2.03, "specific_resistance_fOhm_m2": {"r²SCAN": 0.662, "PBEsol": 0.668, "LAK": 0.664}}, "added_resistance": {"fOhm_m2": {"r²SCAN": 0.009, "PBEsol": 0.007, "LAK": 0.012}, "as_percent_of_the_clean": {"r²SCAN": 1.4, "PBEsol": 1.0, "LAK": 1.7}, "agreement": "It's within our margin of 1.5% in some of the methods.", "fOhm_m2_on_every_other_k_point": {"r²SCAN": 0.01, "PBEsol": 0.007, "LAK": 0.012}}, "the_boundary": {"about": "In r²SCAN, against the perfect crystal with as many atoms. An atom is disturbed if its dozen or so nearest neighbours lie, as a root mean square, over 0.26 Å from their places on either side. Those counts, the distances and the holes are of the host's atoms alone. A guest's neighbours reach to 1.25 times its shortest bond to another element, allowing for the atoms' sizes.", "guests": [{"height_over_the_boundary's_plane_A": -0.2, "neighbours_A": [["Ru", 1.94], ["Ru", 1.97], ["Ru", 1.99], ["Ru", 2.01]], "Voronoi_volume_A3": 11.9, "Bader_charge_e": -0.98}], "the_guest_in_the_bulk": {"sort": "an added atom", "neighbours_A": [["Ru", 1.88], ["Ru", 1.91], ["Ru", 1.91], ["Ru", 1.91]], "Voronoi_volume_A3": 9.9, "Bader_charge_e": -0.98}, "farthest_that_a_host_atom_moved_A": 0.64, "with_the_guests": {"repeat's_area_A2": 118.5, "excess_volume_A3_per_A2": 0.35, "disturbed_atoms_per_nm2": 32.9, "thickness_of_their_layer_A": 5.2, "change_in_pairs_within_3.24_A_per_nm2": {"Ru–Ru": -17.7}, "shortest_distances_A": {"Ru–Ru": {"here": 2.41, "in_the_bulk": 2.64}}, "roomiest_hole's_distance_to_its_atoms_A": {"here": 2.25, "in_the_bulk": 1.89}}, "clean": {"repeat's_area_A2": 118.5, "excess_volume_A3_per_A2": 0.27, "disturbed_atoms_per_nm2": 32.1, "thickness_of_their_layer_A": 5.0, "change_in_pairs_within_3.24_A_per_nm2": {"Ru–Ru": -13.5}, "shortest_distances_A": {"Ru–Ru": {"here": 2.38, "in_the_bulk": 2.64}}, "roomiest_hole's_distance_to_its_atoms_A": {"here": 2.12, "in_the_bulk": 1.89}}}, "structure": {"repeat_in_the_plane_A": [[8.3278, 0.0, 0.0], [3.4715, 14.2352, 0.0]], "lower_crystal": {"fills_the_heights_below_A": 0.0, "vectors_A": [[-8.3278, 0.0, 0.0], [-3.4715, -14.2352, 0.0], [-2.1951, 1.5626, 0.2277]], "atoms_A": [["Ru", 7.104, 7.653, -0.095], ["Ru", 6.452, 6.411, 2.144]]}, "atoms_between_A": [["Ru", 4.687, 6.586, 0.109], ["Ru", 4.91, 9.233, 0.155], ["Ru", 2.497, 8.151, 0.327], ["Ru", 2.724, 10.79, 0.379], ["Ru", 8.662, 9.702, 0.537], ["Ru", 8.864, 12.336, 0.584], ["Ru", 6.459, 11.28, 0.791], ["Ru", 6.651, 13.902, 0.818], ["Ru", 4.239, 12.84, 1.028], ["Ru", 0.971, 1.233, 1.04], ["Ru", 6.91, 0.156, 1.245], ["Ru", 7.11, 2.792, 1.272], ["Ru", 4.711, 1.72, 1.447], ["Ru", 4.907, 4.337, 1.458], ["Ru", 2.489, 3.284, 1.681], ["Ru", 2.715, 5.937, 1.731], ["Ru", 8.635, 4.863, 1.928], ["Ru", 8.856, 7.508, 1.976], ["Ru", 6.456, 6.385, 2.082], ["Ru", 6.691, 9.023, 2.132], ["Ru", 4.264, 7.987, 2.377], ["Ru", 4.465, 10.63, 2.443], ["Ru", 10.392, 9.549, 2.671], ["Ru", 10.64, 12.183, 2.731], ["Ru", 8.234, 11.048, 2.798], ["Ru", 8.446, 13.752, 2.859], ["Ru", 2.731, 1.063, 3.036], ["Ru", 6.0, 12.684, 3.065], ["Ru", 0.354, -0.013, 3.358], ["Ru", 8.858, 2.618, 3.362], ["Ru", 6.646, 4.208, 3.518], ["Ru", 6.47, 1.566, 3.594], ["Ru", 4.265, 3.097, 3.678], ["Ru", 4.482, 5.71, 3.687], ["Ru", 2.067, 4.706, 3.956], ["Ru", 2.261, 7.343, 4.03], ["Ru", 8.185, 6.255, 4.207], ["Ru", 6.028, 7.7, 4.262], ["Ru", 6.228, 10.374, 4.322], ["Ru", 8.419, 8.889, 4.384], ["Ru", 3.802, 9.391, 4.661], ["Ru", 4.095, 11.996, 4.82], ["Ru", 7.833, 12.369, 4.893], ["Ru", 10.17, 13.568, 4.992], ["Ru", 4.555, 0.771, 5.157], ["Ru", 10.035, 10.955, 5.162], ["Ru", 5.551, 14.017, 5.288], ["Ru", 2.151, 2.51, 5.292], ["Ru", 8.384, 4.026, 5.557], ["Ru", 5.976, 3.108, 5.781], ["Ru", 8.099, 1.375, 5.818], ["Ru", 3.865, 4.455, 5.842], ["Ru", 4.047, 7.11, 5.869], ["Ru", 6.241, 5.697, 6.127], ["Ru", 9.839, 6.245, 6.254], ["Ru", 5.949, 8.901, 6.381], ["O", 3.021, 1.136, 6.409], ["Ru", 10.363, 8.783, 6.53], ["Ru", 6.275, 11.506, 6.624], ["Ru", 3.852, 10.653, 7.066], ["Ru", 8.436, 13.104, 7.12], ["Ru", 8.009, 7.953, 7.226], ["Ru", 1.843, 3.963, 7.363], ["Ru", 5.794, 1.283, 7.444], ["Ru", 4.535, 13.171, 7.562], ["Ru", 8.636, 10.58, 7.712], ["Ru", 7.671, 3.074, 7.889], ["Ru", 3.742, 5.668, 7.92], ["Ru", 4.253, 8.24, 8.186], ["Ru", 8.237, 5.588, 8.237], ["Ru", 3.283, 0.561, 8.247], ["Ru", 10.56, 12.341, 8.273], ["Ru", 3.996, 3.104, 8.487], ["Ru", 6.257, 9.885, 8.665], ["Ru", 7.854, 0.624, 8.741], ["Ru", 1.854, 7.312, 8.758], ["Ru", 5.913, 4.802, 8.971], ["Ru", 6.893, 12.362, 9.05], ["Ru", 2.492, 9.853, 9.145], ["Ru", 1.533, 2.321, 9.296], ["Ru", 6.465, 7.354, 9.412], ["Ru", 8.902, 14.054, 9.56], ["Ru", 4.49, 11.534, 9.685], ["Ru", 2.122, 4.885, 9.757], ["Ru", 8.449, 9.026, 9.862], ["Ru", 6.092, 2.355, 9.909], ["Ru", 5.163, 14.051, 10.126], ["Ru", 4.094, 6.572, 10.246], ["Ru", 9.081, 11.544, 10.309], ["Ru", 8.059, 4.011, 10.382], ["Ru", 3.684, 1.516, 10.619], ["Ru", 4.723, 9.078, 10.623], ["Ru", 8.674, 6.548, 10.772], ["Ru", 11.068, 13.223, 10.814], ["Ru", 4.33, 4.029, 11.006], ["Ru", 6.699, 10.758, 11.099], ["Ru", 8.267, 1.516, 11.249], ["Ru", 2.311, 8.238, 11.296], ["Ru", 6.286, 5.726, 11.494], ["Ru", 7.348, 13.271, 11.529], ["Ru", 2.968, 10.77, 11.696], ["Ru", 1.913, 3.223, 11.752], ["Ru", 6.92, 8.244, 11.904], ["Ru", 5.866, 0.732, 12.004], ["Ru", 2.557, 5.763, 12.208], ["Ru", 4.939, 12.45, 12.209], ["Ru", 8.881, 9.94, 12.41], ["Ru", 6.52, 3.254, 12.414], ["Ru", 2.128, 0.732, 12.635], ["Ru", 4.522, 7.452, 12.698], ["Ru", 9.549, 12.471, 12.842], ["Ru", 8.478, 4.947, 12.903], ["Ru", 5.168, 9.979, 13.102], ["Ru", 4.106, 2.442, 13.131], ["Ru", 9.119, 7.474, 13.305], ["Ru", 11.52, 14.166, 13.346], ["Ru", 4.752, 4.962, 13.532], ["Ru", 7.144, 11.664, 13.593], ["Ru", 8.703, 2.46, 13.767], ["Ru", 2.759, 9.156, 13.799], ["Ru", 7.802, 14.198, 14.009], ["Ru", 6.719, 6.652, 14.018], ["Ru", 3.413, 11.684, 14.216], ["Ru", 2.349, 4.147, 14.265], ["Ru", 7.363, 9.178, 14.44], ["Ru", 6.299, 1.647, 14.499], ["Ru", 2.991, 6.677, 14.684], ["Ru", 5.39, 13.373, 14.718], ["Ru", 6.947, 4.174, 14.909], ["Ru", 9.334, 10.868, 14.932], ["Ru", 2.572, 1.667, 15.135], ["Ru", 4.96, 8.368, 15.178], ["Ru", 9.989, 13.397, 15.357], ["Ru", 8.912, 5.862, 15.395], ["Ru", 5.61, 10.895, 15.594], ["Ru", 4.542, 3.357, 15.63]], "upper_crystal": {"fills_the_heights_above_A": 15.722, "vectors_A": [[-8.3278, 0.0, 0.0], [-3.4715, -14.2352, 0.0], [-4.3766, -2.5046, 0.2277]], "atoms_A": [["Ru", 11.095, 9.159, 13.805], ["Ru", 9.565, 8.388, 15.817]]}}, "notes_on_the_results": {"doubts": ["The host has changed its form, which the added resistance includes. With the guests taken out again, r²SCAN relaxes it to 0.03 eV a repeat above the clean form, where it has 0.64 fΩ m² against the clean form's 0.662."]}, "run_times": ["relaxations of the guest in the boundary's holes, on the learned potential PET-MAD (272 atoms): 1,185 s on 32 vCPUs (AMD EPYC).", "r²SCAN relaxation of the boundary with its guest, in our DFT code (272 atoms): 22 s on one H200.", "r²SCAN single points of the grains' perfect crystals, in our DFT code, 2 runs (2 atoms): 7 to 12 s each on one H200.", "r²SCAN relaxation of the clean boundary, in our DFT code (270 atoms): 11 s on one H200.", "relaxations of the guest in the perfect crystal's holes, on the learned potential PET-MAD (145 atoms): 95 s on 16 vCPUs (Intel Xeon).", "r²SCAN relaxation of the guest in the perfect crystal, in our DFT code, 3 runs (144 to 145 atoms): 184 to 344 s each on 16 vCPUs (AMD EPYC).", "r²SCAN single point of the perfect supercell, in our DFT code (144 atoms): 56 s on 16 vCPUs (AMD EPYC).", "r²SCAN single point of the guest in the perfect crystal, in our DFT code (145 atoms): 90 s on one H200.", "r²SCAN single point of the perfect supercell, in our DFT code (144 atoms): 72 s on one H200.", "PBEsol relaxation of the bulk, in our DFT code (2 atoms): 8 s on 16 vCPUs (AMD EPYC).", "PBEsol single point of the guest in the perfect crystal, in our DFT code (145 atoms): 56 s on one H200.", "PBEsol single point of the perfect supercell, in our DFT code (144 atoms): 40 s on one H200.", "RPBE relaxation of the bulk, in our DFT code (2 atoms): 9 s on 16 vCPUs (AMD EPYC).", "RPBE single point of the guest in the perfect crystal, in our DFT code (145 atoms): 57 s on one H200.", "RPBE single point of the perfect supercell, in our DFT code (144 atoms): 44 s on one H200.", "r²SCAN single point of the bicrystal with its guests, in our DFT code (272 atoms): 176 s on one H100.", "PBEsol single point of the bicrystal with its guests, in our DFT code (272 atoms): 94 s on one H200.", "PBEsol single points of the grains' perfect crystals, in our DFT code (2 atoms): 11 s on one H200.", "RPBE single point of the bicrystal with its guests, in our DFT code (272 atoms): 98 s on one H200.", "RPBE single points of the grains' perfect crystals, in our DFT code (2 atoms): 26 s on one H200.", "r²SCAN single point of the bicrystal, in our DFT code (270 atoms): 165 s on one H200.", "PBEsol single point of the bicrystal, in our DFT code (270 atoms): 92 s on one H200.", "RPBE single point of the bicrystal, in our DFT code (270 atoms): 92 s on one H200.", "r²SCAN transmission in our DFT code, 3 runs (399 to 400 atoms): 454 to 470 s each on one H200.", "PBEsol transmission in our DFT code (400 atoms): 471 s on one H100.", "LAK transmission in our DFT code, 2 runs (399 to 400 atoms): 492 to 567 s each on one H200.", "PBEsol transmission in our DFT code (399 atoms): 405 s on one H200.", "r²SCAN relaxation of the boundary with its guests taken out again, in our DFT code (270 atoms): 27 s on one H200."]}